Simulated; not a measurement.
{"formula": "K3Ir2O6", "space_group": "R-3", "property": "relaxed structure and formation energy", "method": {"name": "r²SCAN", "program": "our DFT code", "known_error": "On oxides and halides in our tests, it missed measured formation enthalpies by 0.07 eV per atom and volumes by 1% on average. Its competing phases and elements may have used one too. Put on one zero, their energies agreed within 0.13 meV per atom in nine of ten, but about one magnetic run in fifty ended in another state."}, "notes": ["A learned potential took the relaxation's first steps, and DFT finished it. No distortion of lower symmetry was looked for, except any that an order of spins or orbitals brings, so the crystal may be unstable against one.", "The values with spin–orbit coupling rest on a further run, with no atom moved and the spins started along c. All the others leave it out. In our tests on six compounds, our DFT code and VASP differed by 0.01 eV per atom on average in the coupling's effect on the formation energy.", "The hull is built from a list of measured and predicted phases of these elements, in the same method. Most of those were relaxed by a learned potential and then loosely by DFT, which in a few left the potential's cell as it was.", "In our tests the cohesive energies of 22 transition metals missed by 0.4 eV per atom on average, and a compound carries its elements' errors in proportion.", "A label such as Ir1 counts that element's sites, in the structure's order.", "The formation energy is relative to bcc K, fcc Ir and O₂ molecules.", "Our list of phases has no other structure of this formula, so none was compared.", "With spin–orbit coupling a gap in r²SCAN is usually too narrow, so it needn't be nearer the real one than the gap without.", "The magnetic orders were compared without spin–orbit coupling, which is strong on Ir, and can change which is lowest.", "r²SCAN can choose the wrong magnetic order, or give one to a crystal that really has none."], "caution": "Some of these results are doubtful; see the notes after them.", "structure": {"cell": {"a": 10.828, "c": 10.572}, "sites": [["K", "18f", 0.0269, 0.3957, 0.3474], ["Ir", "3a", 0, 0, 0], ["Ir", "3b", 0, 0, 0.5], ["Ir", "6c", 0, 0, 0.2424], ["O", "18f", 0.0199, 0.1444, 0.3714], ["O", "18f", 0.0277, 0.1537, 0.8803]], "relaxed_in": "r²SCAN", "before_relaxation": {"source": "a measured one from the Crystallography Open Database", "space_group": "R-3", "cell": {"a": 10.82, "c": 10.542}, "sites": [["K", "18f", 0.0244, 0.3941, 0.3425], ["Ir", "3a", 0, 0, 0], ["Ir", "3b", 0, 0, 0.5], ["Ir", "6c", 0, 0, 0.249], ["O", "18f", 0.0202, 0.1486, 0.3752], ["O", "18f", 0.027, 0.1514, 0.876]]}}, "values": {"formation_energy_eV_per_atom": -1.283, "energy_above_hull_meV_per_atom": 0, "cohesive_energy_eV_per_atom": 4.36, "band_gap_eV": 0.15, "gap_is_direct": false, "least_direct_gap_eV": 0.21, "density_g_per_cm3": 5.55, "volume_Å3_per_atom": 16.26, "magnetic_order": "ferrimagnetic", "kind_of_order_is_decided_in_this_method": true, "net_moment_μB_per_formula_unit": 0.0, "formation_energy_with_spin_orbit_eV_per_atom": -1.299, "band_gap_with_spin_orbit_eV": 0.0, "dimensions_of_bonding": 3, "is_polar": false, "nearest_neighbours_Å": {"Ir–O": 1.99, "K–O": 2.63}, "neighbours": {"K": "6 O at 2.63 to 2.87 Å", "Ir1": "6 O at 1.99 Å [IrO₆ octahedron, angles 84 to 96°]", "Ir2": "6 O at 2.00 Å [IrO₆ octahedron, angles 79 to 101°]", "Ir3": "6 O (3 at 2.00 and 3 at 2.01 Å) [IrO₆ octahedron, angles 79 to 100°]", "O1": "2 Ir at 2.00 Å (86° apart) and 3 K (1 at 2.70, 1 at 2.75 and 1 at 2.81 Å)", "O2": "2 Ir at 1.99 and 2.01 Å (80° apart) and 3 K (1 at 2.63, 1 at 2.66 and 1 at 2.87 Å)"}, "shortest_distances_of_other_pairs_Å": {"Ir–Ir": 2.56, "K–Ir": 3.25, "K–K": 3.62}, "lowest_mixture_of_other_formulas": [{"formula": "KIrO3", "space_group": "Pn-3", "share_of_atoms": 0.545, "formation_energy_eV_per_atom": -1.227, "structure_is_from": "the Materials Project"}, {"formula": "K3IrO4", "space_group": "I4/mmm", "share_of_atoms": 0.436, "formation_energy_eV_per_atom": -1.39, "structure_is_from": "Alexandria"}, {"formula": "Ir", "share_of_atoms": 0.018}], "energy_above_that_mixture_meV_per_atom": -8}, "measured": ["Measured at 290 K: a = 10.820 Å and c = 10.542 Å (Guo et al., Journal of the American Chemical Society, 2020; COD 4134337). The relaxed volume is 0.4% larger. In the measured cell, the relaxed fractional coordinates put every atom within 0.07 Å of its measured place.", "Measured: volume 16.05 Å³/atom (100 K, diffraction).", "Measured: volume 16.19 Å³/atom (290 K, diffraction)."], "notes_on_the_results": {"notes": ["Through its 6 O, each Ir shares faces with 2 Ir. That count leaves out K.", "The relaxed crystal is itself among the listed phases, and the Materials Project or the COD lists a sample in its space group.", "The band gap runs from the top of the valence bands at the zone-boundary point k = (0, 1, 0.5) in the spin of the positive moments to the bottom of the conduction bands at the zone-boundary point k = (0.5, 0, 0.5) in the other. The least direct gap within one spin lies at the zone-boundary point k = (0, 1, 0.5). Here k is in the reciprocal axes of the conventional cell.", "With spin–orbit coupling it has no gap, as the valence and conduction bands, of both spins together, overlap by at least 0.12 eV.", "Without a U, the gap in r²SCAN of a compound with moments on an open d shell can be several times too narrow.", "Spin–orbit coupling takes its largest spin moment from 0.52 to 0.14 μB."]}, "run_times": {"relaxation_and_ground_state": ["The learned potential PET-MAD, first guess at the structure, which DFT may not use (22 atoms): 18 s on 4 vCPUs (AMD EPYC).", "Our DFT code, r²SCAN single point, 2 runs (spin-polarised): 2.7 min (22 atoms, 54 k-points) and 8.0 min (44 atoms, 32 k-points, light settings) on 16 vCPUs (AMD EPYC).", "Our DFT code, r²SCAN relaxation, 3 runs (spin-polarised): from 21 s (22 atoms, 54 k-points, 6 steps) to 3.2 min (44 atoms, 32 k-points, 10 steps) on 16 vCPUs (AMD EPYC), summing to 5.2 min.", "Our DFT code, r²SCAN single point, 10 runs (spin-polarised): from 8 s (22 atoms, 54 k-points, light settings) to 1.7 min (44 atoms, 64 k-points) on 16 vCPUs (AMD EPYC), summing to 6.5 min.", "Our DFT code, r²SCAN single point (22 atoms, 54 k-points, light settings): 11 s on 4 vCPUs (AMD EPYC).", "Our DFT code, r²SCAN single point with band energies, 6 runs (22 atoms, spin-polarised): from 14 s (128 k-points, bands at 19 k-points) to 31 s (128 k-points, bands at 71 k-points) on 16 vCPUs (AMD EPYC), summing to 2.1 min.", "Our DFT code, r²SCAN+SOC single point with band energies, 3 runs (22 atoms, 54 k-points, bands at 18 k-points): 2.4 to 6.7 min each on 16 vCPUs (AMD EPYC), summing to 12 min.", "Together these used 9.8 vCPU-hours."]}}